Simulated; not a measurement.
{"formula": "Cu2CdSiSe2S2", "space_group": "C2", "property": "self-trapping of a carrier as a small polaron", "of": {"carrier": "hole"}, "method": {"name": "r²SCAN supercell at one k-point, searched from several distortions in PBEsol, with the carrier's self-interaction avoided by taking its energy from an orbital of the distorted, neutral cell and its forces from a run with a twentieth of it", "program": "VASP 6.6.1, with our DFT code for the permittivities", "known_error": "In 34 cases in oxides and halides, of which only three were free holes, it agreed with measurement on whether a carrier traps itself."}, "notes": ["A starting distortion around a single atom was calculated for Cu, Se and S, and for no other element.", "Only a few of the crystal's bonds and sites were distorted, so a trap elsewhere isn't ruled out.", "The remaining notes are on the crystal's structure and ground state.", "r²SCAN puts Cu's and Ag's filled d levels too high, so such a compound's gap is typically 0.6 to 1.1 eV too narrow, and can close."], "structure": {"cell": {"a": 11.878, "b": 5.59, "c": 5.598, "beta": 117.18}, "sites": [["Cu", "4c", 0.2504, 0, 0.2791], ["Cd", "2a", 0, 0.4972, 0], ["Si", "2b", 0, 0.018, 0.5], ["Se", "4c", 0.1342, 0.7866, 0.8546], ["S", "4c", 0.1269, 0.2277, 0.4059]], "relaxed_in": "r²SCAN", "starting_structure": "a calculated one from the Open Quantum Materials Database"}, "values": {"trapping_energy_eV": 0.0}, "ground_state": {"method": "r²SCAN", "program": "our DFT code", "energy_above_hull_meV_per_atom": 12, "magnetic_order": "none"}, "notes_on_the_results": {"notes": ["The supercell has 48 atoms, and its images lie 10.3 Å apart. In that cell, at one mean-value k-point, away from Γ, VASP relaxed six starting distortions with PBEsol, in which none bound the hole, and then the likeliest of them with r²SCAN. In r²SCAN, at that k-point, the undistorted cell's highest filled orbital is 70% on Cu, 15% on Se and 15% on S, counting only what lies within spheres about the atoms.", "No self-trapped hole was found. From the likeliest starting structure it spread too far to count as localised in both functionals, even when the forces that it exerts on the atoms were artificially increased. So the trapping energy is given as 0. A large polaron, wider than the cell, isn't ruled out."]}, "run_times": {"this_property": ["Our DFT code, r²SCAN single point (8 atoms, 60 k-points): 9 s on 4 vCPUs (Intel Xeon 6975P-C).", "Our DFT code, r²SCAN DFPT Γ-point phonons, permittivity and Born charges with their ground state (8 atoms, 128 k-points, 363-point k-mesh for the density and further k-points of its own for the field's response): 6.0 min on 4 vCPUs (Intel Xeon 6975P-C).", "pydefect, finite-size charge corrections: 3 s on 4 vCPUs (AMD EPYC)."]}}